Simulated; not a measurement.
{"formula": "ZnIn2TeSe3", "space_group": "P1", "property": "Bader charges", "method": {"name": "r²SCAN+rVV10, with Bader's analysis of the density", "program": "our DFT code", "known_error": "In our tests on over 100 crystals, our DFT code's and VASP's mean charges of an element differed by 0.01 e in the median, and by about 0.3 e at most, in perchlorates, where our DFT code's match a calculation with all the electrons."}, "notes": ["A Bader charge is not an oxidation state: in a salt it's usually smaller, and in an alloy it also counts how the atoms share the space.", "Our own script averages the atoms' charges, and gives any maximum of the density on a bond between two like atoms of a non-metal or metalloid to those atoms.", "The values leave out spin–orbit coupling.", "The remaining notes are on the crystal's structure and ground state.", "The gap in r²SCAN+rVV10 is typically 20 to 30% too narrow, by our tests."], "structure": {"cell": {"a": 5.817, "b": 5.836, "c": 7.105, "alpha": 113.3, "beta": 113.18, "gamma": 90.82}, "sites": [["Zn", "1a", 0, 0, 0], ["In", "1a", 0.2588, 0.7745, 0.5139], ["In", "1a", 0.4881, 0.5154, 0.0026], ["Te", "1a", 0.8619, 0.3536, 0.2822], ["Se", "1a", 0.0892, 0.1414, 0.7466], ["Se", "1a", 0.385, 0.9214, 0.26], ["Se", "1a", 0.6464, 0.6243, 0.7455]], "relaxed_in": "r²SCAN+rVV10", "starting_structure": "a calculated one from the Open Quantum Materials Database"}, "values": {"mean_charges_e": {"Zn": 0.75, "In": 1.04, "Te": -0.51, "Se": -0.77}, "mean_basin_volumes_Å3": {"Zn": 15.4, "In": 21.7, "Te": 39.7, "Se": 33.7}}, "ground_state": {"method": "r²SCAN+rVV10", "program": "our DFT code", "energy_above_hull_meV_per_atom": 9, "magnetic_order": "none"}, "run_times": {"this_property": ["Our DFT code, r²SCAN+rVV10 single point with Bader charges (7 atoms, 240 k-points): 22 s on 16 vCPUs (AMD EPYC)."]}}